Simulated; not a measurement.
{"series": "one dangling bond's passivants (at H177, a dangling bond on O, backed by one Si) in a stack of amorphous SiO₂ on monolayer MoS₂, by the passivant", "what_changes": "the passivant", "about": "These values are gathered from the members' own records, and the series may have further members that aren't given here. A pair of members is compared in the methods that have both. The methods disagree on it if two put it in opposite orders, each by more than any stated margin, and it's otherwise too close to tell if one is within that margin. Signs are counted likewise. A percentage is null where the mean size is within the margin. Agreement between methods doesn't show that they're right.", "quantities": [{"quantity": "the energy that passivation takes up, in eV, with atoms exchanged with their elements and the Fermi level at mid-gap in monolayer MoS₂", "methods_and_checks": ["Plane-wave PAW DFT, with waves that fade out about a cutoff of 510 eV and end at 561, the one k-point (¼, ¼, ¼) and 0.01 eV of Gaussian smearing. The meta-GGA r²SCAN and the screened hybrid HSE06 each relaxed all the atoms, at a fixed lattice. In this stack r²SCAN has rVV10 and HSE06 has D3(BJ), and the others have no dispersion. In the model that corrects for periodic images, the sheet has its bulk crystal's permittivities over one layer's spacing, and a further 0.6 Å of vacuum, with smoothed edges, parts it from the insulator on each side. That width was fitted to the far atoms' potentials in 58 charged states of such stacks with glasses, and in five with h-BN. The learned potential PET-MAD proposed the forms. Each defect is in its lowest held charge, and a group such as OH is whole unless a note says otherwise. A layer's band edges are calculated apart, in the same functional on a k-mesh, and lined up by the potential at its inner atoms. They are the bulk material's, and lack a thin layer's confinement, though a monolayer's are those of the lone sheet. A crystal's have r²SCAN's shift from spin–orbit coupling, which nothing else has, and a glass's lie in the tails of its bands. Against 10 measured activation energies of H₂'s reaction with dangling bonds and of the H's loss, with zero-point terms, HSE06 was 0.35 eV off on average (16% of their size). That missed our marks, but beat predicting no change between like cases. The others' mean misses were: HISS 0.36 eV (17%), r²SCAN 0.39 eV (18%). At the Si and Ge of a channel, its barriers counted from H₂ in the gas were on average 0.33 eV too low (21%), and its energies to free an H atom 0.48 eV too high (18%). Some of the measured barriers count from H₂ dissolved in the oxide, which could move that first error by 0.1 eV (6%) either way. Those are all in Si, SiGe, SiC or SiO₂, and no other material's, passivant's or step's energy was checked. r²SCAN's anharmonic X–H stretches were on average 2.6% from 12 measured ones, some of them on free surfaces. That failed our check, as it did no better between like cases than predicting no change. Against 10 measured levels of dangling bonds at Si and SiC under SiO₂, HSE06 was 0.58 eV off on average (28% of the gap). That failed our check, as it did no better between like cases than predicting no change. On Si its +1/0 levels were on average 0.31 eV too low (28%), and its 0/−1 levels 0.13 eV too high (12%). On SiC those of a C adatom over a second-layer C, which may not be the measured centre, were 2.01 eV too high (62%). Against 46 measured levels of main-group defects in bulk crystals, placed in the middle of such stacks' channels, HSE06 gave a value for 43, and was 0.13 eV off on average (7% of the gap). That missed our marks, but beat predicting no change between like cases. Against 24 measured levels of transition metals placed likewise, HSE06 was 0.18 eV off on average (13% of the gap). That passed our check. Against 9 measured levels in insulators, which are less surely assigned, HSE06 gave a value for 7, and was 0.54 eV off on average (8% of the insulator's calculated gap), mostly too low. That missed our marks, but beat predicting no change between like cases. Against 36 measured valence offsets at insulators, HSE06 was 0.73 eV off on average (36% of their size), mostly too low. That missed our marks, but beat predicting no change between like cases. HSE06's isotropic hyperfine couplings were a median of 22% from 9 measured ones. That missed our marks, but beat predicting no change between like cases. For amorphous SiO₂ on monolayer MoS₂, the HSE06 barrier for holes from MoS₂ into amorphous SiO₂, as a mean over its interfaces, is 1.17 eV (30%) under one laboratory's measurement. "], "members": [{"member": "Cl in place of the O", "note": "At mid-gap HSE06 has the charge −1 when bare, and 0 with the passivant.", "HSE06": -0.31, "HISS": -0.24, "r²SCAN": -0.09}, {"member": "F in place of the O", "note": "At mid-gap HSE06 has the charge −1 when bare, and 0 with the passivant.", "HSE06": -2.65, "HISS": -2.98, "r²SCAN": -2.53}, {"member": "H", "note": "At mid-gap HSE06 has the charge −1 when bare, and 0 with the passivant.", "HSE06": -2.15, "HISS": -2.38, "r²SCAN": -1.93}], "agreement": {"margin": 0.05, "all methods": {"on_each_member's_sign": {"agree": 3, "disagree": 0}, "on_each_pair's_order": {"agree": 3, "disagree": 0}}, "HISS against HSE06": {"on_each_member's_sign": {"agree": 3, "disagree": 0}, "on_each_pair's_order": {"agree": 3, "disagree": 0}, "mean_difference": -0.163, "mean_absolute_difference_as_percent_of_the_mean_size": 12.3, "mean_absolute_difference_in_changes_between_members_as_percent_of_their_mean_size": 17.1}, "r²SCAN against HSE06": {"on_each_member's_sign": {"agree": 3, "disagree": 0}, "on_each_pair's_order": {"agree": 3, "disagree": 0}, "mean_difference": 0.187, "mean_absolute_difference_as_percent_of_the_mean_size": 11.0, "mean_absolute_difference_in_changes_between_members_as_percent_of_their_mean_size": 4.3}}}]}